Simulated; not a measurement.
{"formula": "Lu2GeO5", "space_group": "Pnma", "property": "Bader charges", "method": {"name": "r²SCAN, with Bader's analysis of the density", "program": "our DFT code", "known_error": "In our tests on over 100 crystals, our DFT code's and VASP's mean charges of an element differed by 0.01 e in the median, and by about 0.3 e at most, in perchlorates, where our DFT code's match a calculation with all the electrons."}, "notes": ["Sites are numbered by element in the order of the structure's list, and are given only where an element's atoms differ by 0.05 e or more.", "A Bader charge is not an oxidation state: in a salt it's usually smaller, and in an alloy it also counts how the atoms share the space.", "Our own script averages the atoms' charges, and gives any maximum of the density on a bond between two like atoms of a non-metal or metalloid to those atoms.", "The remaining notes are on the crystal's structure and ground state.", "The gap in r²SCAN is typically 20 to 30% too narrow, by our tests."], "caution": "The crystal's structure or ground state is in some doubt; see the notes after the results.", "values": {"mean_charges_e": {"Lu": 2.24, "Ge": 2.5, "O": -1.39}, "charges_of_unlike_sites_e": {"O1": -1.37, "O2": -1.38, "O3": -1.38, "O4": -1.38, "O5": -1.46}, "mean_basin_volumes_Å3": {"Lu": 11.8, "Ge": 7.2, "O": 13.8}}, "structure": {"cell": {"a": 10.075, "b": 3.62, "c": 10.929}, "sites": [["Lu", "4c", 0.1124, 0.25, 0.2208], ["Lu", "4c", 0.136, 0.25, 0.5545], ["Ge", "4c", 0.173, 0.25, 0.8793], ["O", "4c", 0.004, 0.25, 0.8471], ["O", "4c", 0.2242, 0.25, 0.038], ["O", "4c", 0.2544, 0.25, 0.7298], ["O", "4c", 0.2691, 0.25, 0.3815], ["O", "4c", 0.493, 0.25, 0.1061]], "relaxed_in": "r²SCAN", "starting_structure": "a calculated one from the Materials Project"}, "ground_state": {"method": "r²SCAN", "program": "our DFT code", "energy_above_hull_meV_per_atom": 18, "magnetic_order": "none"}, "notes_on_the_results": {"notes": ["The remaining notes are on the crystal's structure and ground state.", "Another structure of this formula, one from the Materials Project in space group P2_1/c, lies 5 meV per atom below the crystal."]}, "run_times": {"this_property": ["Our DFT code, r²SCAN single point with Bader charges (32 atoms, 96 k-points): 27 s on 16 vCPUs (AMD EPYC)."]}}